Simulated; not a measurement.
{"formula": "ErAgS2", "space_group": "I4_1md", "property": "Seebeck coefficient against doping and temperature", "of": {"carriers": "holes"}, "method": {"name": "Boltzmann equation at a constant relaxation time, on r²SCAN's bands with spin–orbit coupling", "program": "VASP 6.6.1 and BoltzTraP2 26.3.1", "known_error": "In our only tests with gaps over 1 eV in r²SCAN, on three oxides and TiCoSb, whose gaps reach 2.2 eV, it fell short of all 14 measured coefficients, typically by a third."}, "notes": ["The bands are VASP's, with its own PAW files, since our DFT code can't give spin–orbit coupling with the PAW files that we made to hold 4f in the core. So their gap without the coupling can differ from the ground state's.", "BoltzTraP2 interpolated the bands from 169 k-points that symmetry leaves distinct, and misses further points near the edges by about 2 meV.", "Each mass is that of one parabolic band with as many holes and the same conductivity or Seebeck coefficient.", "While one sign of carrier conducts, the coefficient depends on how the relaxation time changes with energy, and not on its length. The second set of values has scattering in proportion to the density of states, which in doped crystals missed measurements by more, nearly always falling short, and sometimes had the wrong sign.", "The highest power factor is sought among the dopings of 10¹⁷ to 10²¹ per cm³ that give the coefficient the carriers' own sign, and leave the Fermi level within 0.5 eV of the gap.", "Doping only moves the Fermi level in the static crystal's bands, which is crude at 10²¹ per cm³. Phonon drag and polarons are left out, and whether the crystal can be so doped or so heated isn't calculated.", "The remaining notes are on the crystal's structure and ground state.", "A real form can lie above another if it is made at high pressure or temperature. DFT can also misrank two forms, as r²SCAN puts rutile above anatase, and hcp Co above bcc.", "Er is calculated as trivalent, with its 4f electrons held in the core, so their moment and levels are left out. Its PAW file is pslibrary's, regenerated with an added f projector that was set by agreement with VASP.", "r²SCAN puts Cu's and Ag's filled d levels too high, so such a compound's gap is typically 0.6 to 1.1 eV too narrow, and can close."], "caution": "Some of these results are doubtful; see the notes after them.", "values": {"net_doping_per_cm3": [1e+18, 1e+19, 1e+20, 1e+21], "seebeck_coefficient_microvolt_per_K": {"300 K": [580, 383, 194, 44], "600 K": [658, 459, 263, 82], "900 K": [696, 499, 301, 111]}, "seebeck_coefficient_with_scattering_by_density_of_states_microvolt_per_K": {"300 K": [529, 334, 159, 42], "600 K": [631, 434, 242, 76], "900 K": [662, 481, 286, 102]}, "seebeck_coefficient_by_axis_microvolt_per_K": {"a": {"300 K": [584, 386, 197, 45], "600 K": [660, 462, 265, 83], "900 K": [698, 500, 303, 112]}, "c": {"300 K": [522, 324, 128, -6], "600 K": [579, 381, 183, 7], "900 K": [590, 414, 216, 28]}}, "conductivity_over_relaxation_time_1e18_per_ohm_m_s": {"300 K": [0.046, 0.46, 4.6, 42], "600 K": [0.044, 0.44, 4.4, 42], "900 K": [0.043, 0.43, 4.3, 41]}, "conductivity_over_relaxation_time_by_axis_1e18_per_ohm_m_s": {"a": {"300 K": [0.065, 0.65, 6.5, 63], "600 K": [0.064, 0.64, 6.4, 62], "900 K": [0.063, 0.63, 6.3, 61]}, "c": {"300 K": [0.0076, 0.074, 0.6, 1.2], "600 K": [0.0042, 0.041, 0.36, 1.2], "900 K": [0.0028, 0.027, 0.25, 1.1]}}, "undoped_seebeck_coefficient_microvolt_per_K": {"900 K": -146}, "undoped_seebeck_coefficient_with_scattering_by_density_of_states_microvolt_per_K": {"900 K": -682}, "undoped_seebeck_coefficient_by_axis_microvolt_per_K": {"a": {"900 K": 59}, "c": {"900 K": -758}}, "undoped_conductivity_over_relaxation_time_1e18_per_ohm_m_s": {"900 K": 0.0024}, "undoped_conductivity_over_relaxation_time_by_axis_1e18_per_ohm_m_s": {"a": {"900 K": 0.0027}, "c": {"900 K": 0.0018}}, "undoped_carriers_of_each_sign_per_cm3": {"900 K": 2.1e+16}, "fermi_level_below_the_valence_band_top_eV": {"300 K": [-0.11, -0.05, 0.02, 0.19], "600 K": [-0.27, -0.15, -0.02, 0.19], "900 K": [-0.45, -0.27, -0.09, 0.18]}, "conductivity_mass_in_electron_masses": {"300 K": [0.61, 0.61, 0.62, 0.67], "600 K": [0.64, 0.64, 0.64, 0.68], "900 K": [0.66, 0.66, 0.66, 0.69]}, "seebeck_mass_in_electron_masses": {"300 K": [2.0, 2.0, 2.0, 1.5], "600 K": [1.8, 1.8, 1.8, 1.4], "900 K": [1.6, 1.6, 1.6, 1.4]}, "highest_power_factor_over_relaxation_time_1e10_W_per_m_K2_s": {"300 K": 18, "600 K": 39, "900 K": 58}, "doping_at_that_power_factor_per_cm3": {"300 K": 2e+20, "600 K": 3e+20, "900 K": 5e+20}, "seebeck_coefficient_at_that_power_factor_microvolt_per_K": {"300 K": 150, "600 K": 162, "900 K": 166}, "gap_of_these_bands_eV": 1.3}, "structure": {"cell": {"a": 5.374, "c": 11.9}, "sites": [["Ag", "4a", 0, 0, 0], ["Er", "4a", 0, 0, 0.462], ["S", "4a", 0, 0, 0.2318], ["S", "4a", 0, 0, 0.6878]], "relaxed_in": "r²SCAN", "starting_structure": "a calculated one from the Materials Project"}, "ground_state": {"method": "r²SCAN", "program": "our DFT code", "energy_above_hull_meV_per_atom": 18, "magnetic_order_without_4f_moments": "none"}, "notes_on_the_results": {"notes": ["The bands have a gap of 1.30 eV, against a gap of 1.31 eV without spin–orbit coupling. The 4f electrons of Er are held in the core. That leaves out their moments, which would scatter the carriers, and their levels, which may lie in the gap and trap them.", "Within 0.3 eV of their top, the valence bands have maxima at the zone-boundary point k = (0.5, 0.5, 0) (2 valleys, shared by 2 bands). Here k is in the reciprocal axes of the conventional cell. Valleys with a barrier of under 15 meV between them count as one.", "At 900 K and light doping, the undoped crystal's own electrons and holes shrink the second set's values, which then hang on the gap.", "The undoped values hang on the gap, and the coefficient above all on the assumption that electrons and holes have the same relaxation time. At 900 K they hold only for a perfect crystal, since a real one's defects can outnumber so few carriers. At 300 and 600 K the gap is too wide for the sums to give them.", "The values without an axis are for grains of all orientations side by side. It can conduct under 5% as well along c as it does at best, so the coefficient there is of little use, and a few carriers of the other sign can set it.", "The remaining notes are on the crystal's structure and ground state.", "The crystal lies 18 meV per atom above another structure of this formula, one built by analogy in space group Pnma."]}, "run_times": {"this_property": ["VASP, r²SCAN single point, 2 runs (8 atoms): 31 s (32 k-points, light settings) and 97 s (147 k-points) on 4 vCPUs (AMD EPYC).", "VASP, r²SCAN single point with band energies (8 atoms, 75 k-points, bands at 46 k-points): 5.6 min on 4 vCPUs (AMD EPYC).", "VASP, r²SCAN+SOC single point with band energies, 3 runs (8 atoms, 75 k-points): from 7.3 min (bands at 30 k-points) to 22 min (bands at 94 k-points) on 16 vCPUs (AMD EPYC), summing to 47 min.", "BoltzTraP2, band interpolation and Boltzmann transport (8 atoms, 16 bands, 169 irreducible k-points): 5 s on 4 vCPUs (Intel Xeon).", "BoltzTraP2, band interpolation and search for valleys (8 atoms, 16 bands, 169 irreducible k-points): 2 s on 4 vCPUs (Intel Xeon).", "Together these used 13 vCPU-hours."]}}